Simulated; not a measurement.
{"formula": "TiO2", "space_group": "I4_1/amd", "property": "point defect", "of": {"defect": "interstitial Si"}, "method": {"name": "r²SCAN supercell at one k-point, searched from several starting structures in PBEsol, relaxed in VASP, given its energies by single points in our DFT code, corrected for its size, and set against HSE06's band edges, with VASP's changes of energy in a larger supercell of 144 atoms", "program": "VASP 6.6.1 for the supercells' structures, with our DFT code for their energies, our DFT code for the band edges and the permittivity, and pydefect 0.10.1 for the correction", "known_error": "This sort of defect wasn't checked systematically, but donors' levels deeper than 0.1 eV were 0.4 eV from measured ones on average, and anion vacancies' 0.6 eV; formation energies were 0.5 eV off for Schottky and Frenkel pairs, nearly all in halides, and a like calculation of neutral oxygen vacancies was 0.8 eV off; those tests had no larger supercell. All those tests but the oxygen vacancies' had VASP's energies for the supercells, and not our DFT code's. The cells weren't relaxed again in our DFT code, which would usually change the energies only slightly."}, "notes": ["Charges from +4 to 0 were calculated, in a supercell of 72 atoms whose images lie 9.6 Å apart. There, at one mean-value k-point, away from Γ, VASP relaxed 22 defect structures with PBEsol, and then, with r²SCAN, the best at each charge that the defect held. A relaxation stops, often at its first step in the second functional, once it is predicted to gain under 4 meV more in the first or 8 meV in the second, and that gain is counted. One that runs out of steps may have up to 50 meV left. The size correction (after Kumagai and Oba) uses a static permittivity of 27 to 57 by axis.", "Only its likeliest places were calculated, so a lower one may have been missed. Only the nearest neighbours are listed, so longer bonds may be left out. In such a compound of Ti, HSE06's gap may be too wide as well as too narrow, and the levels' depths err with it. The edges' error also passes into the formation energies of charged states, and of those with a shallow or localised carrier.", "The remaining notes are on the crystal's structure and ground state.", "The gap in r²SCAN is typically 20 to 30% too narrow, by our tests."], "caution": "Some of these results are doubtful; see the notes after them.", "structure": {"origin_choice": 2, "cell": {"a": 3.778, "c": 9.583}, "sites": [["Ti", "4a", 0, 0.75, 0.125], ["O", "8e", 0, 0.25, 0.0823]], "relaxed_in": "r²SCAN", "starting_structure": "a measured one from the Crystallography Open Database"}, "values": {"host_band_gap_eV": 3.64, "stable_charges": [4, 3, 2, 1, 0], "further_charges_may_be_stable": true, "transition_levels": [{"charges": "+4/+3", "above_valence_band_eV": 3.57, "below_conduction_band_eV": 0.07, "kind": "shallow donor"}, {"charges": "+3/+2", "above_valence_band_eV": 3.6, "below_conduction_band_eV": 0.04, "kind": "shallow donor"}, {"charges": "+2/+1", "above_valence_band_eV": 3.62, "below_conduction_band_eV": 0.02, "kind": "shallow donor"}, {"charges": "+1/0", "above_valence_band_eV": 3.63, "below_conduction_band_eV": 0.0, "kind": "shallow donor"}], "formation_energy_with_fermi_level_at_valence_band_top_eV": {"+4": -13.49, "+3": -9.92, "+2": -6.32, "+1": -2.7, "0": 0.93}, "formation_energy_with_fermi_level_in_mid_gap_eV": -6.21, "growth_for_these_energies": {"favours_the_defect": "most", "chemical_potentials_from_elements_at_0_K_eV": {"Si": -1.06}, "in_equilibrium_with": ["solid SiO₂ from the Materials Project", "solid Ti₅O₉"]}}, "ground_state": {"method": "r²SCAN", "program": "our DFT code", "energy_above_hull_meV_per_atom": 0, "magnetic_order": "none"}, "notes_on_the_results": {"notes": ["Aligned by the mean electrostatic potential, HSE06's valence-band top lies 0.63 eV below r²SCAN's, and its conduction-band bottom 0.49 eV above r²SCAN's, whose gap is 2.51 eV with the supercell's settings. Unless it is said below, a deep level stays put while those edges move, so its depth changes by that edge's shift.", "The formation energies and levels are from single points in our DFT code with r²SCAN, at the same k-point, on the structures that VASP relaxed: the perfect cell's and the defect's at charges of +4, +3 and +2. The elements' energies are our DFT code's too, as the chemical potentials are. The structures, the spins, the orbitals that decide which states count, the band masses and the changes in the larger supercell are VASP's. So are r²SCAN's own gap and band edges above.", "With r²SCAN, VASP also relaxed the states that are stable or nearly so in a larger supercell, of 144 atoms whose images lie 12.2 Å apart, and corrected them likewise. That changed their energies by +0.14 eV at +4. The results include those changes, while the structures and any other state's energy are the first cell's. Counting from the valence-band top, the first cell alone gave (+4/+3) shallow, about 0.069 eV from the conduction-band bottom by a hydrogen-like model; (+3/+2) shallow, about 0.039 eV from the conduction-band bottom by a hydrogen-like model; (+2/+1) shallow, about 0.017 eV from the conduction-band bottom by a hydrogen-like model; (+1/0) shallow, under 0.01 eV from the conduction-band bottom by a hydrogen-like model. A still larger cell might move the formation energy by up to as much again, either way.", "The level (+4/+3) is shallow: no deeper state of its electron was found by a search that began in PBEsol, and a hydrogen-like model with a calculated band mass of 0.63 free-electron masses binds it by roughly 0.069 eV. The level (+3/+2) is shallow: no deeper state of its electron was found by a search that began in PBEsol, and a hydrogen-like model with a calculated band mass of 0.63 free-electron masses binds it by roughly 0.039 eV. The level (+2/+1) is shallow: no deeper state of its electron was found by a search that began in PBEsol, and a hydrogen-like model with a calculated band mass of 0.63 free-electron masses binds it by roughly 0.017 eV. The level (+1/0) is shallow: no deeper state of its electron was found by a search that began in PBEsol, and a hydrogen-like model with a calculated band mass of 0.63 free-electron masses binds it by under 0.01 eV.", "At a charge of +4, it has 5 O at 1.68 to 1.76 Å, and one O atom has moved 0.7 Å towards it.", "From its element at 0 K, whatever else that would form, it costs 1.06 eV less.", "No run was made at a negative charge, since the search stops where PBEsol shows no level of the defect's own for more electrons, so such a state isn't ruled out.", "O₂ is taken as no richer than at 1000 K and 1 bar, and all else is at 0 K. With the Fermi level less than 3.37 eV above the valence-band top its energy is below zero, so it would form until it had pushed the Fermi level back."]}, "run_times": {"this_property": ["Our DFT code, r²SCAN single point, 5 runs: from 3 s (6 atoms, 147 k-points) to 87 s (73 atoms, 1 k-point, spin-polarised, charged cell) on 4 vCPUs, summing to 2.8 min.", "Our DFT code, HSE06 single point with band energies (6 atoms, 147 k-points, bands at 5 k-points): 23 s on 16 vCPUs (AMD EPYC).", "Our DFT code, r²SCAN single point with band energies (6 atoms, 243 k-points, bands at 4 k-points): 7 s on 4 vCPUs (AMD EPYC).", "Our DFT code, r²SCAN DFPT Γ-point phonons, permittivity and Born charges with their ground state (6 atoms, 200 k-points, further k-points of its own for the field's response): 23 s on 4 vCPUs (Intel Xeon).", "pydefect, finite-size charge corrections, 27 runs: 2 to 6 s each on 4 vCPUs (AMD EPYC), summing to 83 s.", "Its runs, timed or not, include those on the perfect crystal, and any on an element, but not those behind its hull of competing phases."]}}